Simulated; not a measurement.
{"formula": "HgZnTe2", "space_group": "Cm", "property": "electronic permittivity and Born charges", "method": {"name": "HSE06 perturbation theory, with the ions held, on the structure from r²SCAN+rVV10", "program": "dft", "known_error": "In our tests of HSE06 on 19 crystals without moments, the electronic permittivity was typically 2% from the measured one, and at worst 35% too low."}, "notes": ["The structure's stability wasn't tested in HSE06.", "The remaining notes are on the crystal's structure and ground state.", "The ground state's two gaps alone don't show whether spin–orbit coupling has inverted the bands.", "Without spin–orbit coupling, a narrow gap in r²SCAN+rVV10 of a compound of Sb, Te, Hg or Tl can be too wide as well as too narrow.", "With spin–orbit coupling a gap in r²SCAN+rVV10 is usually too narrow, unless the bands are inverted, so it needn't be nearer the real one than the gap without."], "caution": "Some of these results are doubtful; see the notes after them.", "structure": {"cell": {"a": 14.747, "b": 4.436, "c": 7.739, "beta": 99.67}, "sites": [["Hg", "2a", 0, 0, 0], ["Hg", "2a", 0.2449, 0, 0.7335], ["Zn", "2a", 0.4938, 0, 0.4837], ["Zn", "2a", 0.7486, 0, 0.2426], ["Te", "2a", 0.194, 0, 0.0683], ["Te", "2a", 0.4384, 0, 0.7892], ["Te", "2a", 0.6747, 0, 0.5302], ["Te", "2a", 0.9301, 0, 0.3169]], "relaxed_in": "r²SCAN+rVV10", "starting_structure": "a calculated one from the Alexandria database"}, "values": {"electronic_permittivity": null, "refractive_index": null, "principal_refractive_indices": null, "birefringence": null, "reflectance_below_the_gap": null, "electronic_polarisability_Å3_per_formula_unit": null, "electronic_permittivity_tensor": null, "born_charges_e": null}, "ground_state": {"method": "r²SCAN+rVV10", "program": "dft", "energy_above_hull_meV_per_atom": 8, "magnetic_order": "none"}, "notes_on_the_results": {"notes": ["The numbers that follow are only as calculated, and are too unsure to count as results. The response to a field didn't converge with the k-points of our usual mesh, and no finer one was run.", "Electronic permittivity ε∞, with the ions held: 8.62 along b, and from 8.55 to 8.59 in the plane of a and c, with a mean of 8.59. Well below the gap and above the vibrations, the mean gives a refractive index of 2.931, and the birefringence is 0.012.", "Born charges in e, as means over directions, with their range over an element's sites: Hg +2.73, Zn +2.12, Te −2.50 to −2.35.", "Where the gap without exact exchange is narrow or closed, as it is here, HSE06's electronic permittivity can be far off.", "Spin–orbit coupling may invert the bands, and these values, which leave it out, could then be far off."]}, "run_times": {"this_property": ["HSE06 single point (8 atoms, 36 k-points): 25 s on 16 vCPUs (AMD EPYC).", "HSE06 DFPT permittivity and Born charges with their ground state (8 atoms, 36 k-points): 9.8 min on 32 vCPUs (Intel Xeon).", "Together these used 5.3 vCPU-hours."]}}